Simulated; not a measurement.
{"formula": "NaAgOsBr6", "space_group": "P-31c", "property": "electric field gradients and quadrupole couplings", "method": {"name": "r²SCAN+rVV10", "program": "dft", "known_error": "These runs use the DFT code's usual PAW data, as the ground state did."}, "notes": ["The gradients are for atoms at rest. Vzz is the tensor's principal value of largest size. A coupling is the size of eQVzz/h, for the isotope's tabulated quadrupole moment Q (Stone, IAEA, INDC(NDS)-0833, 2021).", "Spin–orbit coupling is left out, which can move the gradients at and beside Os. In our tests it moved some heavy elements' by next to nothing, and Bi's in Bi₂Se₃ by over half.", "We haven't compared a gradient at Os with measurement, so the known error doesn't cover it.", "The gradients are those of the magnetic state, whose order, uneven filling of the orbitals or slight distortion can give a site a gradient or an asymmetry that the structure's symmetry forbids. Where it makes a site's atoms differ, the largest is given. An NQR line leaves out the hyperfine field of that order, which would split it.", "The gradient at Os depends on how its open d shell is filled, which spin–orbit coupling, left out here, can change. In our tests on four salts of Fe with nearly degenerate d orbitals, the splittings were mostly 1.6 to 3 times too large.", "The remaining notes are on the crystal's structure and ground state.", "Without a U, the gap in r²SCAN+rVV10 of a compound with moments on an open d shell can be several times too narrow.", "r²SCAN+rVV10 can choose the wrong magnetic order, or give one to a crystal that really has none."], "caution": "The crystal's structure or ground state is in some doubt; see the notes after the results.", "structure": {"cell": {"a": 6.862, "c": 11.853}, "sites": [["Na", "2c", "1/3", "2/3", 0.25], ["Ag", "2b", 0, 0, 0], ["Os", "2d", "2/3", "1/3", 0.25], ["Br", "12i", 0.0387, 0.3702, 0.6268]], "relaxed_in": "r²SCAN+rVV10", "starting_structure": "a calculated one from the Alexandria database"}, "values": {"sites": {"Na": {"Vzz_1e21_V_per_m2": 0.24, "asymmetry": 0.26, "isotope": "23Na", "quadrupole_coupling_size_MHz": 0.605, "highest_NQR_line_MHz": 0.306}, "Ag": {"Vzz_1e21_V_per_m2": 1.84, "asymmetry": 0.32}, "Os": {"Vzz_1e21_V_per_m2": 29.7, "asymmetry": 0.78, "Vzz_axis": "at 26° to its shortest bond (to Br)", "isotope": "189Os", "quadrupole_coupling_size_MHz": 617, "highest_NQR_line_MHz": 339}, "Br": {"Vzz_1e21_V_per_m2": 39.1, "asymmetry": 0.38, "isotope": "79Br", "quadrupole_coupling_size_MHz": 292, "highest_NQR_line_MHz": 149}}}, "ground_state": {"method": "r²SCAN+rVV10", "program": "dft", "energy_above_hull_meV_per_atom": 45, "magnetic_order": "antiferromagnetic"}, "notes_on_the_results": {"notes": ["The remaining notes are on the crystal's structure and ground state.", "A distortion to a lower symmetry strains the crystal by up to 0.3% and shifts atoms by up to 0.02 Å, which is averaged out in the structure that is given.", "The ground state leaves out spin–orbit coupling, which is strong on Os, and can change or remove the moments, and with them the order and any gap."]}, "run_times": {"this_property": ["r²SCAN+rVV10 single point with electric field gradients (36 atoms, 160 k-points, spin-polarised): 4.3 min on 16 vCPUs (Intel Xeon)."]}}